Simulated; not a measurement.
{"formula": "Ba2B4Se13", "space_group": "P2_1/c", "property": "effective masses", "method": {"name": "r²SCAN without spin–orbit coupling or phonons, as the bare bands' conductivity masses, averaged over each edge's carriers at 300 K", "program": "The DFT code and BoltzTraP2 26.3.1", "known_error": "We have no test on bands as narrow as its holes', whose masses depend strongly on the functional, and whose real carriers often hop as small polarons, while in our tests the electrons' masses of 12 semiconductors were 8% off HSE06's."}, "notes": ["A carrier's mass is the harmonic mean over directions.", "The distance to the next band is the least at one k-point, among the states within 0.1 eV of the edge.", "Coordinates of k are in the reciprocal axes of the conventional cell.", "The remaining notes are on the crystal's structure and ground state.", "The gap in r²SCAN is typically 20 to 30% too narrow, by our tests."], "structure": {"cell": {"a": 12.89, "b": 11.791, "c": 13.103, "beta": 103.54}, "sites": [["Ba", "4e", 0.1028, 0.1008, 0.2197], ["Ba", "4e", 0.3624, 0.5909, 0.1081], ["B", "4e", 0.0299, 0.726, 0.0876], ["B", "4e", 0.2167, 0.2204, 0.52], ["B", "4e", 0.2368, 0.7314, 0.2948], ["B", "4e", 0.4842, 0.7269, 0.3993], ["Se", "4e", 0.0395, 0.1501, 0.8381], ["Se", "4e", 0.0864, 0.1153, 0.4878], ["Se", "4e", 0.1026, 0.6823, 0.4905], ["Se", "4e", 0.1323, 0.6254, 0.1951], ["Se", "4e", 0.1655, 0.6734, 0.8915], ["Se", "4e", 0.1849, 0.1131, 0.9844], ["Se", "4e", 0.2821, 0.2061, 0.6777], ["Se", "4e", 0.2976, 0.6422, 0.7144], ["Se", "4e", 0.3107, 0.1433, 0.433], ["Se", "4e", 0.3543, 0.621, 0.3706], ["Se", "4e", 0.419, 0.1545, 0.1857], ["Se", "4e", 0.4415, 0.6087, 0.8637], ["Se", "4e", 0.4552, 0.2255, 0.9426]], "relaxed_in": "r²SCAN", "starting_structure": "a measured one from the Crystallography Open Database"}, "values": {"electron_mass_mₑ": 1.4, "electron_masses_by_direction_mₑ": {"at 16° from [101]": 1.0, "at 17° from [10−1]": 1.5, "along b": 1.9}, "electron_density_of_states_mass_mₑ": 1.3, "effective_density_of_conduction_states_at_300_K_per_cm3": 3.6e+19, "conduction_bottom_at": "Γ", "distance_to_the_next_conduction_band_eV": 0.06, "hole_mass_mₑ": 3.0, "hole_masses_by_direction_mₑ": {"along c": 1.7, "along b": 2.9, "normal to the bc plane": 26}, "hole_density_of_states_mass_mₑ": 3.4, "effective_density_of_valence_states_at_300_K_per_cm3": 1.6e+20, "valence_top_at": "zone-boundary point k = (0.5, 0, 0)", "distance_to_the_next_valence_band_eV": 0.0}, "ground_state": {"method": "r²SCAN", "program": "dft", "energy_above_hull_meV_per_atom": 0, "magnetic_order": "none"}, "notes_on_the_results": {"notes": ["The valence band comes within 0.02 eV of its top at Γ too."]}, "run_times": {"this_property": ["r²SCAN single point with band energies, 7 runs (76 atoms, 6 k-points): from 51 s (bands at 1 k-point) to 23 min (bands at 320 k-points) on 16 vCPUs, summing to 48 min.", "BoltzTraP2, band interpolation and Boltzmann transport (76 atoms, 18 bands, 276 irreducible k-points): 6 s on 4 vCPUs (Intel Xeon).", "Together these used 13 vCPU-hours."]}}